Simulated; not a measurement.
{"reaction": "SeH(NH2) → SeH + NH2", "what": "Loss of NH2 from amidohydridoselenium as a radical, in the gas", "ligands": {"NH2": "amido"}, "about": "Each species is calculated as one uncharged molecule in vacuum, in its lowest form found, whatever its form in a real solid, liquid or vapour. Molecules are chosen to fill series, and some have never been made.", "series": ["Loss of NH2 from MH(NH2) as a radical, in the gas", "Loss of X from SeHX as a radical, in the gas", "Loss of NH2 from Se(NH2)Z as a radical, in the gas"], "method": {"program": "The DFT code, in Gaussian basis sets, with all electrons and scalar relativity (X2C).", "structures": "Shapes, conformers and spins were searched with the learned potential OrbMol-v2. The lowest few of each spin were then relaxed in PBE0-D3(BJ), which also gave the harmonic vibrations. That used x2c-TZVPPall on C and H, and the energies' basis on other atoms.", "energies": "Single points on those structures, each with a search for lower electronic states, in x2c-TZVPPall (quadruple zeta from K on) with added diffuse functions, and with no counterpoise correction. Open shells are unrestricted, and so is a singlet where that lowers it. Each species has the spin that is lowest in ωB97M-V, which is the main method. ωB97M(2) is a double hybrid.", "CCSD(T)": "On restricted Hartree–Fock orbitals, in x2c-TZVPPall, plus MP2's change on going to x2c-QZVPPall with added diffuse functions. Hf to Hg instead have cc-pwCVTZ-PP and cc-pwCVQZ-PP, with core potentials. The valence is correlated, with any shells just under it, and the rest is frozen. It isn't extrapolated to a complete basis.", "thermal_terms": "An ideal gas at 1 bar, of rigid rotors with PBE0-D3(BJ)'s unscaled harmonic vibrations. The entropy of modes under about 100 cm⁻¹ is damped by Grimme's formula. Only one conformer counts, so entropies and free energies of floppy molecules are rough. All the methods share these terms, and the spin–orbit shift.", "charges_and_bond_orders": "Intrinsic charges and spin populations come from the DFT code's own form of intrinsic atomic orbitals, and bond orders are Wiberg–Mayer indices in similar orbitals.", "spin_orbit_coupling": "Only degenerate radicals' first-order lowering is counted, from their PBE0 orbitals, or for a free atom from the DFT code's built-in PBE atom."}, "check_against_measurements": "This reaction counts as unchecked, as the check had too few cases like it. On 36 measured main-group bond enthalpies (nearly all to H, halogens or alkyls, and none of them to Ga or In), ωB97M-V is off by a mean of 10 kJ/mol (3.1%), and passes the marks that were set beforehand.", "check_of_the_search": "Of 139 random reactions that were searched again, with 2.5 times the effort and other random starts, 0 of 263 species and 2 of 32 saddles came out over 4 kJ/mol lower. The largest fall in a barrier was 41 kJ/mol (13%). The reaction enthalpies moved by a mean of 0.1 kJ/mol (0.04%). That leaves out 1 whose repeat hadn't ended.", "products_less_reactants": {"enthalpy_at_298_K_kJ_per_mol": {"ωB97M-V": 233.3, "PBE0-D3(BJ)": 234.0, "r²SCAN-D4": 221.7, "ωB97M(2)": 241.1, "CCSD(T)": 231.0}, "agreement": "The 5 values agree on its sign. They span 19 kJ/mol, or 8% of ωB97M-V's.", "its_parts_kJ_per_mol": {"ωB97M-V electronic energy": 260.9, "spin–orbit shift": -10.6, "PBE0-D3(BJ) zero-point energy": -24.1, "heating to 298 K": 7.1}, "PBE0-D3(BJ)_entropy_at_298_K_J_per_mol_K": 140, "ωB97M-V_Gibbs_energy_at_1_bar_kJ_per_mol": {"298 K": 192, "500 K": 163, "700 K": 134}, "D3(BJ)_dispersion's_part_of_PBE0's_value_kJ_per_mol": 3.7}, "the_broken_bond_in_PBE0-D3(BJ)": {"ligand": "NH2", "distances_Å": {"Se–N": 1.843}, "bond_order": 1.0, "relaxed_force_constant_N_per_m": 282, "ligand's_intrinsic_charge_e": -0.19, "ligand's_Bader_charge_e": -0.32, "electronic_energy_to_part_the_unrelaxed_fragments_kJ_per_mol": 264, "their_relaxation_afterwards_kJ_per_mol": {"the rest": 0, "the ligand": -3}}, "ceilings_on_the_rate": {"method": "A rough ceiling, as no path was searched: the equilibrium constant, times the rate at which the two products would rejoin if every collision of hard spheres 5 Å across did so, and at most kT/h. A barrier to rejoining, a change of spin or the need to line up makes the real rate lower, perhaps by powers of ten. It's the forward rate alone, in the high-pressure limit, so a small molecule at a reactor's pressure can be far slower, and a surface far faster. The rates aren't checked against measurements, and an error of 10 kJ/mol changes one 8-fold at 300 °C. The methods share their entropies, whose error can be tenfold too, and isn't in the spread.", "200 °C": {"log10_of_the_rate_per_s": {"ωB97M-V": -8.4, "PBE0-D3(BJ)": -8.5, "r²SCAN-D4": -7.1, "ωB97M(2)": -9.3, "CCSD(T)": -8.1}, "spread_across_methods_in_powers_of_ten": 2.1, "in_ωB97M-V": {"set_by": "the products' parting", "ΔH_kJ_per_mol": 235, "log10_of_the_prefactor_of_exp(−ΔH/RT)_per_s": 17.5}}, "300 °C": {"log10_of_the_rate_per_s": {"ωB97M-V": -3.9, "PBE0-D3(BJ)": -4.0, "r²SCAN-D4": -2.9, "ωB97M(2)": -4.6, "CCSD(T)": -3.7}, "spread_across_methods_in_powers_of_ten": 1.8, "in_ωB97M-V": {"set_by": "the products' parting", "ΔH_kJ_per_mol": 235, "log10_of_the_prefactor_of_exp(−ΔH/RT)_per_s": 17.5}}, "400 °C": {"log10_of_the_rate_per_s": {"ωB97M-V": -0.8, "PBE0-D3(BJ)": -0.8, "r²SCAN-D4": 0.1, "ωB97M(2)": -1.4, "CCSD(T)": -0.6}, "spread_across_methods_in_powers_of_ten": 1.5, "in_ωB97M-V": {"set_by": "the products' parting", "ΔH_kJ_per_mol": 235, "log10_of_the_prefactor_of_exp(−ΔH/RT)_per_s": 17.4}}}, "species": [{"species": "SeH(NH2)", "name": "amidohydridoselenium", "formula": "H3NSe", "spin": "singlet", "starts_relaxed": {"by the learned potential": 24, "by DFT, until clearly higher": 4}, "in_PBE0-D3(BJ)": {"bonds_to_the_centre": [{"ligand": "H", "count": 1, "distances_Å": {"Se–H": 1.48}, "bond_order": 0.95, "relaxed_force_constant_N_per_m": 315, "ligand's_intrinsic_charge_e": 0.04}, {"ligand": "NH2", "count": 1, "distances_Å": {"Se–N": 1.843}, "bond_order": 1.0, "relaxed_force_constant_N_per_m": 282, "ligand's_intrinsic_charge_e": -0.19}], "angles_degrees": {"H–Se–N": [101]}, "centre's_charge_e": {"intrinsic": 0.15, "Bader": 0.46}, "dipole_moment_D": 1.78, "highest_filled_level_eV": -6.77, "orbital_gap_eV": 6.01, "zero_point_energy_kJ_per_mol": 89.1, "entropy_at_298_K_J_per_mol_K": 260, "strongest_harmonic_infrared_bands_[cm⁻¹,km/mol]": [[588, 73], [794, 26], [892, 33], [2329, 53], [3652, 29]], "atoms_Å": "Se 0.000 0.000 0.000; H 0.730 -0.440 1.211; N -1.571 0.612 0.744; H -2.050 -0.131 1.233; H -1.394 1.375 1.382"}}, {"species": "SeH", "name": "selenium monohydride", "formula": "HSe", "spin": "doublet", "⟨S²⟩_in_ωB97M-V": 0.753, "starts_relaxed": {"by the learned potential": 8, "by DFT, until clearly higher": 1}, "in_PBE0-D3(BJ)": {"bonds_to_the_centre": [{"ligand": "H", "count": 1, "distances_Å": {"Se–H": 1.468}, "bond_order": 0.99, "relaxed_force_constant_N_per_m": 346, "ligand's_intrinsic_charge_e": 0.09}], "centre's_charge_e": {"intrinsic": -0.09, "Bader": 0.09}, "centre's_intrinsic_spin_population": 1.02, "dipole_moment_D": 0.48, "highest_filled_level_eV": -6.99, "orbital_gap_eV": 2.6, "zero_point_energy_kJ_per_mol": 14.5, "entropy_at_298_K_J_per_mol_K": 205, "strongest_harmonic_infrared_bands_[cm⁻¹,km/mol]": [[2429, 10]], "atoms_Å": "Se 0.000 0.000 0.000; H -0.220 0.365 1.405"}}, {"species": "NH2", "name": "aminyl radical", "formula": "H2N", "smiles": "[NH2]", "spin": "doublet", "⟨S²⟩_in_ωB97M-V": 0.753}], "run_times": ["search over shapes, conformers and spins, with the learned potential OrbMol-v2, 3 runs (2 to 5 atoms): 12 to 27 s each on 4 vCPUs (AMD EPYC).", "PBE0-D3(BJ) relaxations and vibrations, in the DFT code, 3 runs (2 to 5 atoms): 8 to 101 s each on 4 vCPUs (AMD EPYC).", "single points in four functionals, with PBE0's charges and bond orders, in the DFT code, 3 runs (2 to 5 atoms): 10 to 38 s each on 4 vCPUs (AMD EPYC).", "CCSD(T) in a triple-zeta basis, and MP2 in a quadruple-zeta one, in the DFT code, 3 runs (2 to 5 atoms): 4 to 16 s each on 4 vCPUs (AMD EPYC).", "PBE0-D3(BJ) single points of the two unrelaxed fragments, in the DFT code (2 atoms): 7 s on 4 vCPUs (AMD EPYC)."]}